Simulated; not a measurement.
{"formula": "Rb2TlCl3", "space_group": "Immm", "property": "spin–orbit splittings at the band edges", "method": {"name": "r²SCAN with spin–orbit coupling", "program": "dft", "known_error": "In our tests on 11 semiconductors with no atom heavier than tellurium, r²SCAN's split-off energies were typically 5% under the measured ones (in Carrier and Wei, arXiv:cond-mat/0403409), while its gaps are usually too narrow, and its spin splittings have had only one test against measurement (Sakano et al., arXiv:1205.3005)."}, "notes": ["The bands, and so the gap, were made self-consistent with spin–orbit coupling, with no atom moved.", "The crystal has an inversion, which with time reversal keeps every level twofold, so no band's spins are split.", "Coordinates of k are in the reciprocal axes of the conventional cell.", "The remaining notes are on the crystal's structure and ground state.", "Without spin–orbit coupling, the gap in r²SCAN+rVV10 of a halide of Tl or Pb is typically about 10% too narrow.", "With spin–orbit coupling a gap in r²SCAN+rVV10 is usually too narrow, so it needn't be nearer the real one than the gap without."], "structure": {"cell": {"a": 4.584, "b": 6.475, "c": 13.748}, "sites": [["Rb", "4i", 0, 0, 0.3336], ["Tl", "2a", 0, 0, 0], ["Cl", "2d", 0.5, 0, 0.5], ["Cl", "4j", 0.5, 0, 0.1638]], "relaxed_in": "r²SCAN+rVV10", "starting_structure": "a calculated one from the Open Quantum Materials Database"}, "values": {"r²SCAN_gap_without_the_coupling_eV": 4.4, "r²SCAN_gap_with_the_coupling_eV": 3.91, "valence_top_at": "near k = (0.33, 0.5, 0.42)", "conduction_bottom_at": "zone-boundary point k = (0, 0.5, 0.5)", "valence_spin_splitting_meV": 0, "valence_spin_splitting_coefficient_α_eV_Å": 0, "conduction_spin_splitting_meV": 0, "conduction_spin_splitting_coefficient_α_eV_Å": 0}, "ground_state": {"method": "r²SCAN+rVV10", "program": "dft", "energy_above_hull_meV_per_atom": 16, "magnetic_order": "none"}, "notes_on_the_results": {"notes": ["Without the coupling, the conduction edge at the zone-boundary point k = (0, 0.5, 0.5) has three levels within 1.86 eV. With it, the second pair of levels there lies 831 meV higher than the first, and the third 2.32 eV higher. The closest fit to one threefold level has a split-off energy of 1.04 eV. That doesn't count as a value, since levels so far apart may be unrelated, and fit by chance.", "Without the coupling, the valence edge isn't a threefold level that lies clear of the other bands, so it gets no split-off energy."]}, "run_times": {"this_property": ["r²SCAN single point, 2 runs (6 atoms): 4 s (48 k-points) and 6 s (192 k-points) on 4 vCPUs (Intel Xeon).", "r²SCAN single point with band energies, 3 runs (6 atoms, 48 k-points): from 4 s (bands at 11 k-points) to 14 s (bands at 79 k-points) on 4 vCPUs, summing to 24 s.", "r²SCAN+SOC single point with band energies (6 atoms, 48 k-points, with a search for the band edges over many further k-points): 7 s on 16 vCPUs (Intel Xeon).", "Together these used 4.1 vCPU-minutes."]}}